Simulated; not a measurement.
{"formula": "Ca3MgGa2", "space_group": "P4/mmm", "property": "electric field gradients and quadrupole couplings", "method": {"name": "r²SCAN", "program": "dft", "known_error": "In our tests on 74 crystals, 83 quadrupole couplings of various elements lay typically 10% from the measured ones, and within 25% four times in five, though small ones can be far off."}, "notes": ["The gradients are for atoms at rest. Vzz is the tensor's principal value of largest size. A coupling is the size of eQVzz/h, for the isotope's tabulated quadrupole moment Q (Stone, IAEA, INDC(NDS)-0833, 2021). A site's number counts its element's sites in the structure's order."], "caution": "Some of these results are doubtful; see the notes after them.", "values": {"sites": {"Ca1": {"Vzz_1e21_V_per_m2": null}, "Ca2": {"Vzz_1e21_V_per_m2": -0.01}, "Mg": {"Vzz_1e21_V_per_m2": 0.13, "asymmetry": 0.0, "isotope": "25Mg", "quadrupole_coupling_size_MHz": 0.636, "highest_NQR_line_MHz": 0.191}, "Ga": {"Vzz_1e21_V_per_m2": -1.34, "asymmetry": 0.0, "Vzz_axis": "along c", "isotope": "69Ga", "quadrupole_coupling_size_MHz": 5.55, "highest_NQR_line_MHz": 2.77}}}, "structure": {"cell": {"a": 3.672, "c": 11.763}, "sites": [["Ca", "1a", 0, 0, 0], ["Ca", "2g", 0, 0, 0.3057], ["Mg", "1d", 0.5, 0.5, 0.5], ["Ga", "2h", 0.5, 0.5, 0.1584]], "relaxed_in": "r²SCAN", "starting_structure": "a calculated one from the Alexandria database"}, "ground_state": {"method": "r²SCAN", "program": "dft", "energy_above_hull_meV_per_atom": 53, "magnetic_order": "none"}, "notes_on_the_results": {"notes": ["In 10²¹ V/m², Vzz comes out as −0.03 (asymmetry 0.00) at Ca1. That isn't given as a value, since it changes much with the k-points.", "At Ga, a coarser mesh of k-points changes the gradient by 6%.", "By Löwdin's projections, Ga's p orbital along the axis of Vzz holds 0.91 electrons, and the two across it 0.77 each on average. These counts move charge from anions to cations, so they compare only between sites with like neighbours, and to about 0.03 electron. In our tests an imbalance of under 0.2 electron followed the gradient poorly.", "At Ca2 and Mg, a coarser mesh of k-points may change the gradient by up to a quarter, or by 0.04 × 10²¹ V/m² where it is small.", "At Ca2 the asymmetry comes out as 0.00, and 43Ca's coupling and highest NQR line as 0.014 and 0.003 MHz. Only Vzz is given as a value, and it shows only that the gradient is near zero, since in a metal so small a one may be mostly the k-mesh's noise."]}, "run_times": {"this_property": ["r²SCAN single point with electric field gradients (6 atoms, 2,420 k-points): 8 s on 16 vCPUs (AMD EPYC).", "r²SCAN single point with electric field gradients (6 atoms, 1,152 k-points): 15 s on 4 vCPUs (AMD EPYC).", "r²SCAN single point (6 atoms, 588 k-points): 14 s on 4 vCPUs (AMD EPYC).", "Together these used 4.1 vCPU-minutes."]}}